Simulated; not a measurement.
{"formula": "LiAg2AsO4", "space_group": "I-4", "property": "orbital make-up of the electronic states", "method": {"name": "r²SCAN, with Löwdin's projections of the states", "program": "our DFT code", "known_error": "In our tests on 61 crystals, our DFT code and VASP agreed within 0.05 eV on a centre and 1 point on a share nine times in ten, but another choice of orbitals often changes a share by 10 to 60% of itself, and typically moves a centre by 0.1 eV, or by 0.3 for an early metal's d and 0.7 for a metal's p."}, "notes": ["Our DFT code projects the states on free atoms' orbitals, made orthogonal by Löwdin's method, and our own script averages over energy, so counts and shares are approximate.", "A shell's centre is the mean energy of the middle 80% of its filled states, over all its element's atoms, and its marks are the means around their 10% and 90% points. Its count includes its share of the bonds, so a formally empty shell has one too.", "What a shell has below the lowest energy that is counted, as in the 2s bands of N, O and F, is left out, so its count can be short.", "Energies are from the valence-band top, and states are counted down to −12 eV, or −17 for As 4s. A shell may have gaps between its marks, so its centre is a mean and needn't be a level. Weight in a distant band can pull a mark far out, and the centre too.", "The shares of the highest filled and the lowest empty state are means over any states that are degenerate with them. Those within 0.3 eV can differ, since a flatter band nearby can outweigh that state.", "The remaining notes are on the crystal's structure and ground state.", "r²SCAN puts Cu's and Ag's filled d levels too high, so such a compound's gap is typically 0.8 to 1.5 eV too narrow, and can close."], "caution": "Some of these results are doubtful; see the notes after them.", "values": {"filled_shells": {"Ag 4d": {"electrons_per_atom": 9.9, "centre_eV": -1.65, "lower_mark_eV": -3.4, "upper_mark_eV": -0.4}, "As 4s": {"electrons_per_atom": 0.5, "centre_eV": -9.04, "lower_mark_eV": -9.1, "upper_mark_eV": -8.6}, "As 4p": {"electrons_per_atom": 1.2, "centre_eV": -5.57, "lower_mark_eV": -5.9, "upper_mark_eV": -3.3}, "O 2p": {"electrons_per_atom": 5.1, "centre_eV": -3.35, "lower_mark_eV": -6.2, "upper_mark_eV": -0.7}}, "shares_within_0.3_eV_of_the_valence_band_top_percent": {"Ag 4d": 58, "O 2p": 40, "As 4p": 1, "the rest": 2}, "shares_within_0.3_eV_of_the_conduction_band_bottom_percent": {"O 2p": 12, "As 4s": 3, "Ag 4d": 2, "the rest": 83}, "shares_of_the_highest_filled_state_percent": {"Ag 4d": 55, "O 2p": 44, "the rest": 1}, "shares_of_the_lowest_empty_state_percent": {"O 2p": 9, "As 4s": 3, "Ag 4d": 2, "the rest": 86}}, "structure": {"cell": {"a": 5.019, "c": 8.374}, "sites": [["Li", "2a", 0, 0, 0], ["Ag", "2b", 0, 0, 0.5], ["Ag", "2c", 0, 0.5, 0.25], ["As", "2d", 0, 0.5, 0.75], ["O", "8g", 0.1562, 0.2717, 0.8665]], "relaxed_in": "r²SCAN", "starting_structure": "a calculated one from the Alexandria database"}, "ground_state": {"method": "r²SCAN", "program": "our DFT code", "energy_above_hull_meV_per_atom": 16, "magnetic_order": "none"}, "notes_on_the_results": {"notes": ["The rest of the states lies in shells that aren't named, such as most elements' outer s, or in no orbital, as between the atoms. At the conduction-band bottom it is so large that the named shells are a poor description. Most metals' empty p shells aren't projected on, so their neighbours' counts and shares take in part of that weight."]}, "run_times": {"this_property": ["Our DFT code, r²SCAN single point with density of states (8 atoms, 6×6×6 k-mesh, 13×13×13 k-mesh for the density of states): 12 s on 16 vCPUs (Intel Xeon)."]}}